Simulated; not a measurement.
{"formula": "C13H16Cl3NO7", "space_group": "P-1", "property": "orbital make-up of the electronic states", "method": {"name": "r²SCAN+rVV10, with Löwdin's projections of the states", "program": "our DFT code", "known_error": "In our tests on 61 crystals, our DFT code and VASP agreed within 0.05 eV on a centre and 1 point on a share nine times in ten, but another choice of orbitals often changes a share by 10 to 60% of itself, and typically moves a centre by 0.1 eV, or by 0.3 for an early metal's d and 0.7 for a metal's p."}, "notes": ["Our DFT code projects the states on free atoms' orbitals, made orthogonal by Löwdin's method, and our own script averages over energy, so counts and shares are approximate.", "A shell's centre is the mean energy of the middle 80% of its filled states, over all its element's atoms, and its marks are the means around their 10% and 90% points. Its count includes its share of the bonds, so a formally empty shell has one too.", "What a shell has below the lowest energy that is counted, as in the 2s bands of N, O and F, is left out, so its count can be short.", "Energies are from the valence-band top, and states are counted down to −12 eV. A shell may have gaps between its marks, so its centre is a mean and needn't be a level. Weight in a distant band can pull a mark far out, and the centre too.", "The shares of the highest filled and the lowest empty state are means over any states that are degenerate with them. Those within 0.3 eV can differ, since a flatter band nearby can outweigh that state.", "The remaining notes are on the crystal's structure and ground state.", "In a crystal of molecules, the gap in r²SCAN+rVV10 was typically 35 to 45% narrower than by G₀W₀ in our tests."], "caution": "Some of these results are doubtful; see the notes after them.", "values": {"filled_shells": {"C 2p": {"electrons_per_atom": 2.5, "centre_eV": -4.72, "lower_mark_eV": -8.2, "upper_mark_eV": -2.0}, "H 1s": {"electrons_per_atom": 0.6, "centre_eV": -4.53, "lower_mark_eV": -8.7, "upper_mark_eV": -2.2}, "O 2p": {"electrons_per_atom": 4.5, "centre_eV": -3.18, "lower_mark_eV": -7.3, "upper_mark_eV": -0.4}, "N 2p": {"electrons_per_atom": 3.7, "centre_eV": -4.99, "lower_mark_eV": -9.4, "upper_mark_eV": -0.1}, "Cl 3p": {"electrons_per_atom": 5.0, "centre_eV": -2.71, "lower_mark_eV": -6.5, "upper_mark_eV": -1.3}}, "shares_within_0.3_eV_of_the_valence_band_top_percent": {"O 2p": 50, "N 2p": 24, "C 2p": 17, "Cl 3p": 4, "H 1s": 2, "the rest": 3}, "shares_within_0.3_eV_of_the_conduction_band_bottom_percent": {"Cl 3p": 42, "C 2p": 15, "O 2p": 1, "H 1s": 1, "the rest": 40}, "shares_of_the_highest_filled_state_percent": {"O 2p": 48, "N 2p": 26, "C 2p": 19, "H 1s": 3, "Cl 3p": 2, "the rest": 2}, "shares_of_the_lowest_empty_state_percent": {"Cl 3p": 43, "C 2p": 13, "O 2p": 1, "H 1s": 1, "the rest": 42}}, "structure": {"cell": {"a": 9.448, "b": 9.929, "c": 10.587, "alpha": 71.07, "beta": 65.7, "gamma": 63.75}, "sites": [["C", "2i", 0.0171, 0.1728, 0.4862], ["C", "2i", 0.1389, 0.8868, 0.1184], ["C", "2i", 0.1661, 0.7509, 0.4527], ["C", "2i", 0.1711, 0.3147, 0.8604], ["C", "2i", 0.2232, 0.3272, 0.0616], ["C", "2i", 0.2526, 0.944, 0.132], ["C", "2i", 0.2524, 0.1958, 0.2876], ["C", "2i", 0.2532, 0.2822, 0.7063], ["C", "2i", 0.2745, 0.1666, 0.147], ["C", "2i", 0.2707, 0.7179, 0.7631], ["C", "2i", 0.3113, 0.4034, 0.0938], ["C", "2i", 0.3174, 0.3266, 0.2444], ["C", "2i", 0.4475, 0.6402, 0.7615], ["H", "2i", 0.0167, 0.9217, 0.1971], ["H", "2i", 0.1237, 0.9377, 0.0143], ["H", "2i", 0.0882, 0.382, 0.1006], ["H", "2i", 0.1927, 0.7634, 0.1273], ["H", "2i", 0.1922, 0.7012, 0.3638], ["H", "2i", 0.2189, 0.6602, 0.5293], ["H", "2i", 0.2241, 0.8361, 0.4142], ["H", "2i", 0.1916, 0.751, 0.8659], ["H", "2i", 0.2474, 0.5263, 0.0838], ["H", "2i", 0.2434, 0.4053, 0.3188], ["H", "2i", 0.2301, 0.6391, 0.7481], ["H", "2i", 0.254, 0.8209, 0.6834], ["H", "2i", 0.3141, 0.0968, 0.3542], ["H", "2i", 0.3894, 0.3164, 0.8544], ["H", "2i", 0.4054, 0.1026, 0.0983], ["H", "2i", 0.4382, 0.379, 0.0211], ["O", "2i", 0.0286, 0.3189, 0.9224], ["O", "2i", 0.0772, 0.2544, 0.3606], ["O", "2i", 0.103, 0.0557, 0.5408], ["O", "2i", 0.1741, 0.0885, 0.156], ["O", "2i", 0.3985, 0.8732, 0.1202], ["O", "2i", 0.4747, 0.4959, 0.2287], ["O", "2i", 0.4859, 0.2593, 0.2494], ["N", "2i", 0.2696, 0.3286, 0.9128], ["Cl", "2i", 0.0991, 0.3709, 0.6208], ["Cl", "2i", 0.328, 0.0803, 0.7213], ["Cl", "2i", 0.4221, 0.3469, 0.6043]], "relaxed_in": "r²SCAN+rVV10", "starting_structure": "a measured one from the Crystallography Open Database"}, "ground_state": {"method": "r²SCAN+rVV10", "program": "our DFT code", "energy_above_hull_meV_per_atom": 245, "magnetic_order": "none"}, "notes_on_the_results": {"notes": ["The rest of the states lies in shells that aren't named, such as most elements' outer s, or in no orbital, as between the atoms. At the conduction-band bottom it is so large that the named shells are a poor description.", "The remaining notes are on the crystal's structure and ground state.", "Its volume ends 10% smaller than in the measured structure from which it began. The calculation leaves out thermal and zero-point expansion."]}, "run_times": {"this_property": ["Our DFT code, r²SCAN+rVV10 single point with density of states (80 atoms, 3×3×3 k-mesh, 294-point k-mesh for the density of states): 4.7 min on 16 vCPUs (Intel Xeon)."]}}